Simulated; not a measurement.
{"film": "amorphous In–Zn oxide (In:Zn = 2:1)", "defect": "one added H", "series": "Added H atoms in amorphous In–Zn oxide (In:Zn = 2:1), from site to site", "method": "Plane-wave PAW DFT in our DFT code, at the one k-point (¼, ¼, ¼) and at the film's own fixed lattice. r²SCAN found the structures, with the middle of a smooth cutoff at 330 eV in the searches and then at 540 eV. HSE06, DD-PBE0 and HISS are single points at those structures, at 510 eV. DD-PBE0 has 1/ε∞ = 0.246 of exact exchange, by the film's calculated ε∞, and HISS is a double range-separated hybrid. An even number of electrons was relaxed without spin, and then tested for a lower magnetic state in r²SCAN, but in the hybrids only at saddles with a narrow gap. \"HSE06, relaxed\" is no single point, but has each structure converged again in HSE06. At each charge DFT relaxed starting structures about the site, and for a full shell that stayed there a learned potential proposed more. The lowest form at the site was taken, which needn't be the lowest in the cell. Where hops were searched, it then settled, step by step, into any lower minimum that it reaches with its electrons kept, either over less than 0.2 eV or, if that minimum is no hop away, by a way no higher than its lowest hop. Values are for the settled form unless they say otherwise. H was searched throughout one sphere, of radius 3.5 Å about an O, so its forms lie at different places. At +1 it's a hydroxyl. At −1 it was searched as H⁻ on metal, and separately as a hydroxyl beside two electrons that metals trap within 4.2 Å of the H, and a level takes the lower of those in each method unless it says otherwise. That second search mostly began by drawing two metals together as the O between them made way. It had no learned potential, hops or settling, so how fast its form arises is unknown, and charge 0 wasn't started from it. A hop moves an O or H by over 1.5 Å to another site, or changes what an H is bonded to. It keeps any trapped electrons at every minimum and saddle on its way, and in r²SCAN has a barrier back of at least 0.15 eV. Its barrier is r²SCAN's highest saddle over the start, with no zero-point energy or correction for images. Where it has several, those within 0.1 eV of that one were tested too, and some lower ones, as where its prefactor is large. Its rate adds the waiting time over any of them that lengthens the wait by a quarter or more in some method. An untested one may still be the slowest. A rate is along that one way, and counts no time in any minimum but the start. A hop's end may fall further. A single hop may be undone, so these aren't the activation energies of diffusion. Climbing-image nudged elastic bands (NEBs) ran towards the likeliest neighbouring minima. A saddle was sought at each hump, and any that converged was relaxed down both sides, until saddles, or NEBs with no hump, joined the two ends, or a few rounds had run. The lowest hops found are given, with each sort of end in turn. Rates are from harmonic transition-state theory with quantum modes and no thermal expansion, times Skodje and Truhlar's tunnelling factor for a parabolic barrier. A prefactor is one saddle's rate divided by exp(−barrier/kT), so it includes the zero-point energy, which the barrier leaves out. Every method's rate has r²SCAN's prefactor, in which any other mode within 15 cm⁻¹ of zero counts as 15. The modes are the whole cell's, at the lower cutoff. Structures and charges are r²SCAN's. In, Ga and Zn count as bonded to O within 2.65, 2.35 and 2.5 Å, and to H within 2.45, 2.2 and 2.25. A bond to O is broken or made if it passes that by 0.15 Å on both sides. Coordinates are in Å from the O, the vacant site, the H or the middle of two H.", "film's_making": "The film is modelled by 8 cubic, periodic and stoichiometric cells of 168 atoms, with no surface and no hydrogen of their own. A learned potential cooled each from a melt, at 30 K/ps from 1,900 to 700 K, at no pressure. Most compositions were cooled more slowly, but those like this one then tend to crystallise. r²SCAN relaxed the cells to zero pressure, though a cube keeps a shear stress of about 1 GPa, and aged them: it put a vacancy (neutral, and +2) or a proton at each O, or a hydride beside each metal atom, relaxed, undid that and relaxed again, and kept any form that was over 0.04 eV lower with no O–O or metal–metal bond. A wider search can still find lower ones. A sputtered or ALD film isn't made so, and its structure may differ.", "known_errors": "At 34 sites r²SCAN's search was repeated with twice the effort and another seed. Of their 50 lowest barriers, 37 stayed within 0.05 eV. The rest moved by a median of 24%, and three several-fold, mostly as the defect began in another form. At the full cutoff and with opposite finite differences, 12 hops' r²SCAN prefactors moved by 0.08 of a decade (root mean square; 20%), but the harmonic approximation itself wasn't tested. Converged again in cells eight times as large, in r²SCAN at the lower cutoff, 61 barriers moved by 0.10 eV (root mean square; 12% of their mean), and most where the defect rearranges the film widely. Nine more had saddles whose filled level lay over r²SCAN's conduction edge or within 0.3 eV of it, and at least four of those ionised. Even with their electrons kept at the defect, the nine fell by 25% on average (17% in HSE06 at those structures), and two by over 75%. At the same structures, 31 r²SCAN barriers differed in VASP by 0.05 eV (root mean square; 6%). Against the RPA at the same structures, 36 barriers of defects with H were on average 12% lower in r²SCAN, and 7 to 8% in HSE06 and DD-PBE0, while HISS's scattered by 12%. For 24 of bare vacancies, the root mean square difference was 5% in HSE06 and DD-PBE0, 10% in r²SCAN and 14% in HISS. ", "lab_check": "We found no measurement of single hops in a film, or of H⁻'s, so only H⁺'s long-range diffusion was tested. For H⁺ in crystalline In₂O₃, HSE06's diffusivity at 450 °C was 6 times the measured one, within our bar of 30 times, but its activation energy was 44% (0.21 eV) too high, which misses our bar of 25%. In amorphous InGaZnO₄, HSE06's diffusivity (a geometric mean of eight cells) was off from four measured ones by a factor of 12 (from the logarithms' root mean square), within the bar of 30, being about 12 times too low at 100 °C and 19 times too high at 400. Its activation energy was 54% (0.44 eV) over the slope through those four, which misses the bar of 25%, and the other methods' were 46 to 68% over. The search was widened after the first comparison, in which HSE06 had a factor of 14 and 61%. The four are from one study, by way of a later paper's figure, of films rich in H whose ratio we took to be 1:1:1, and don't lie on one line: deuterium's slope up to 200 °C is 0.89 eV, and H's from 300 °C is 1.29. In crystalline ZnO, where we set no bar as measured slopes disagree, HSE06's diffusivity at 300 °C was about 85 times two measured ones, which traps may lower. Models of films' anneals and transistors' drift that were built on like calculations have missed their tests against measurements.", "cell": {"atoms": "In48 Zn24 O96", "side_Å": 13.01, "film's_density_g/cm³": 6.48}, "site": "cell 7, site 121, an O that was chosen at random, apart from its cell's others", "charges": [{"charge": "+1", "start": {"hydrogen_is": "a hydroxyl", "hydrogen": [{"nearest_O_Å": 0.987, "next_O_Å": 1.71, "between_those_O_Å": 2.56, "nearest_O's_metals": "Zn at 1.99 Å (4 O), In at 2.15 Å (5 O), Zn at 2.32 Å (5 O)", "Bader_charge_e": 0.61}]}, "search": "35 relaxations at neighbouring places, 51 NEBs and 62 saddles", "hops": [{"hop": "the proton moves to another O", "saddles_on_the_way": 1, "H_moves_Å": [1.2], "film's_change": {"furthest_move": "O by 0.64 Å", "move_over_0.5_Å": "1 O", "bonds_broken": "1 In–O and 2 Zn–O"}, "saddle": {"its_unstable_mode_moves_most": "H", "hydrogen": [{"nearest_O_Å": 1.206, "next_O_Å": 1.27, "between_those_O_Å": 2.47, "nearest_O's_metals": "Zn at 1.97 Å (4 O), In at 2.13 Å (5 O), Zn at 2.17 Å (5 O)", "Bader_charge_e": 0.61}], "atoms_within_3.5_Å_of_the_moving_H_xyz": "H 0.00 0.00 0.00; O 0.51 0.68 0.86; O -0.72 -0.74 -0.74; O 1.90 -0.26 -1.20; Zn 0.25 -0.68 2.26; Zn -2.33 0.23 -0.45; In -0.61 2.49 0.94; In -0.05 -0.67 -2.68; Zn 2.54 1.09 0.22; O 0.58 -2.40 1.30; In 2.11 -2.05 -0.19; O -2.50 1.68 0.77; O -0.55 2.97 -1.18; Zn -0.31 -3.47 -0.13", "imaginary_wavenumber_cm⁻¹": 952}, "end": {"hydrogen_is": "a hydroxyl", "hydrogen": [{"nearest_O_Å": 0.986, "next_O_Å": 1.94, "between_those_O_Å": 2.89, "nearest_O's_metals": "Zn at 1.94 Å (4 O), In at 2.10 Å (5 O)", "Bader_charge_e": 0.61}]}, "end_over_the_start_eV": {"r²SCAN": 0.21, "HSE06": 0.12, "DD-PBE0": 0.12, "HISS": -0.01}, "barrier_eV": {"r²SCAN": 0.46, "HSE06": 0.41, "DD-PBE0": 0.41, "HISS": 0.35, "HSE06, relaxed": 0.41}, "barrier's_range_across_methods": {"eV": 0.11, "percent_of_their_mean": 28}, "zero-point_change_eV": -0.08, "rates": {"100 °C": {"prefactor_THz": 140.0, "log10_of_the_rate_per_second": {"r²SCAN": 7.9, "HSE06": 8.6, "DD-PBE0": 8.6, "HISS": 9.4, "HSE06, relaxed": 8.5}, "range_in_decades": 1.5, "H's_rate_over_D's": 4.8}, "250 °C": {"prefactor_THz": 46.0, "log10_of_the_rate_per_second": {"r²SCAN": 9.2, "HSE06": 9.7, "DD-PBE0": 9.7, "HISS": 10.3, "HSE06, relaxed": 9.7}, "range_in_decades": 1.1, "H's_rate_over_D's": 3.0}, "400 °C": {"prefactor_THz": 26.0, "log10_of_the_rate_per_second": {"r²SCAN": 10.0, "HSE06": 10.4, "DD-PBE0": 10.4, "HISS": 10.8, "HSE06, relaxed": 10.3}, "range_in_decades": 0.9, "H's_rate_over_D's": 2.3}}, "notes": ["At the end, relaxing in HSE06 led to another structure, with a move of 0.6 Å, so that has no value."]}, {"hop": "the proton moves to another O", "saddles_on_the_way": 2, "at_the_highest": "H turns on its O", "H_moves_Å": [3.01], "film's_change": {"furthest_move": "O by 0.76 Å", "move_over_0.5_Å": "1 O and 1 Zn", "bonds_broken": "2 In–O and 1 Zn–O", "bonds_made": "1 Zn–O"}, "saddle": {"its_unstable_mode_moves_most": "H", "hydrogen": [{"nearest_O_Å": 0.963, "next_O_Å": 2.48, "between_those_O_Å": 2.78, "nearest_O's_metals": "Zn at 1.94 Å (4 O), In at 2.10 Å (5 O)", "Bader_charge_e": 0.52}], "atoms_within_3.5_Å_of_the_moving_H_xyz": "H 0.00 0.00 0.00; O -0.94 -0.18 -0.07; Zn 1.84 0.16 -1.09; Zn -1.04 -1.66 1.18; O 0.70 -1.11 -2.11; In -1.85 1.72 -0.16; O 0.42 -0.72 2.54; O 2.89 0.63 0.46; O 1.42 1.90 -1.95; O -1.60 1.71 2.09; In 2.43 -0.54 2.09; O 0.96 3.03 0.80; In 0.94 -2.98 -1.20; O 2.44 -2.29 0.11; O -0.63 -3.30 0.22", "imaginary_wavenumber_cm⁻¹": 440}, "end": {"hydrogen_is": "a hydroxyl", "hydrogen": [{"nearest_O_Å": 0.983, "next_O_Å": 1.87, "between_those_O_Å": 2.81, "nearest_O's_metals": "In at 2.26 Å (6 O), In at 2.29 Å (6 O), In at 2.36 Å (6 O)", "Bader_charge_e": 0.59}]}, "end_over_the_start_eV": {"r²SCAN": 0.42, "HSE06": 0.34, "DD-PBE0": 0.34, "HISS": 0.29, "HSE06, relaxed": 0.33}, "barrier_eV": {"r²SCAN": 0.75, "HSE06": 0.74, "DD-PBE0": 0.74, "HISS": 0.73, "HSE06, relaxed": 0.75}, "barrier's_range_across_methods": {"eV": 0.02, "percent_of_their_mean": 3}, "zero-point_change_eV": 0.0, "rates": {"100 °C": {"prefactor_THz": 9.0, "log10_of_the_rate_per_second": {"r²SCAN": 2.9, "HSE06": 2.9, "DD-PBE0": 2.9, "HISS": 3.2, "HSE06, relaxed": 2.9}, "range_in_decades": 0.3, "H's_rate_over_D's": 1.4}, "250 °C": {"prefactor_THz": 9.3, "log10_of_the_rate_per_second": {"r²SCAN": 5.8, "HSE06": 5.8, "DD-PBE0": 5.8, "HISS": 6.0, "HSE06, relaxed": 5.8}, "range_in_decades": 0.2, "H's_rate_over_D's": 1.3}, "400 °C": {"prefactor_THz": 9.6, "log10_of_the_rate_per_second": {"r²SCAN": 7.4, "HSE06": 7.4, "DD-PBE0": 7.4, "HISS": 7.6, "HSE06, relaxed": 7.4}, "range_in_decades": 0.2, "H's_rate_over_D's": 1.3}}}, {"hop": "the proton moves to another O", "saddles_on_the_way": 2, "H_moves_Å": [3.29], "film's_change": {"furthest_move": "O by 0.74 Å", "move_over_0.5_Å": "1 O and 1 Zn", "bonds_broken": "1 In–O and 1 Zn–O", "bonds_made": "1 Zn–O"}, "saddle": {"its_unstable_mode_moves_most": "H", "hydrogen": [{"nearest_O_Å": 1.223, "next_O_Å": 1.3, "between_those_O_Å": 2.51, "nearest_O's_metals": "In at 2.15 Å (5 O), In at 2.17 Å (6 O), In at 2.29 Å (6 O)", "Bader_charge_e": 0.59}], "atoms_within_3.5_Å_of_the_moving_H_xyz": "H 0.00 0.00 0.00; O 0.40 1.14 0.20; O -0.54 -1.10 -0.42; Zn 1.10 -1.32 -1.50; In -2.26 0.07 -0.79; O 2.43 -0.84 0.01; O -2.14 0.07 1.56; O 0.91 0.40 -2.58; In 1.98 1.14 1.70; In -1.27 2.11 1.43; In 1.29 2.11 -1.49; O 0.00 -2.34 2.08; O 0.11 1.32 2.91; Zn -1.20 -2.98 0.59; O -2.43 2.16 -0.39; In 1.98 -2.13 1.54; In -0.80 -0.59 3.25", "imaginary_wavenumber_cm⁻¹": 1175}, "end": {"hydrogen_is": "a hydroxyl", "hydrogen": [{"nearest_O_Å": 0.976, "next_O_Å": 2.28, "between_those_O_Å": 3.22, "nearest_O's_metals": "In at 2.16 Å (5 O), In at 2.20 Å (6 O), In at 2.33 Å (6 O)", "Bader_charge_e": 0.58}]}, "end_over_the_start_eV": {"r²SCAN": 0.61, "HSE06": 0.55, "DD-PBE0": 0.55, "HISS": 0.54}, "barrier_eV": {"r²SCAN": 0.99, "HSE06": 0.96, "DD-PBE0": 0.97, "HISS": 1.03, "HSE06, relaxed": 0.97}, "barrier's_range_across_methods": {"eV": 0.07, "percent_of_their_mean": 7}, "zero-point_change_eV": -0.1, "rates": {"100 °C": {"prefactor_THz": 360.0, "log10_of_the_rate_per_second": {"r²SCAN": 1.2, "HSE06": 1.5, "DD-PBE0": 1.4, "HISS": 0.6, "HSE06, relaxed": 1.5}, "range_in_decades": 1.0, "H's_rate_over_D's": 6.2}, "250 °C": {"prefactor_THz": 86.0, "log10_of_the_rate_per_second": {"r²SCAN": 4.4, "HSE06": 4.6, "DD-PBE0": 4.6, "HISS": 4.0, "HSE06, relaxed": 4.6}, "range_in_decades": 0.7, "H's_rate_over_D's": 3.3}, "400 °C": {"prefactor_THz": 44.0, "log10_of_the_rate_per_second": {"r²SCAN": 6.2, "HSE06": 6.4, "DD-PBE0": 6.4, "HISS": 5.9, "HSE06, relaxed": 6.4}, "range_in_decades": 0.5, "H's_rate_over_D's": 2.5}}, "notes": ["At the end, relaxing in HSE06 led to another structure, with a move of 0.7 Å, so that has no value."]}], "notes": ["It also shifts to and from a neighbouring place, over less than 0.2 eV and with too low a barrier back to count as a hop."]}, {"charge": "−1", "start": {"hydrogen_is": "H on metal", "hydrogen": [{"nearest_O_Å": 2.717, "its_metals": "Zn at 1.62 Å (3 O), Zn at 1.67 Å (3 O)", "Bader_charge_e": -0.4}]}, "search": "22 relaxations at neighbouring places, 14 NEBs and 13 saddles", "ionising": "It can give electrons to the conduction band, as it becomes a hydroxyl. In r²SCAN the lowest such way found has its top 0.99 eV over the start. That is only an upper bound, and has no rate, since the band lies well over its true edge at this k-point. That way is lower than any hop that was found at this charge, so in r²SCAN it would probably ionise first.", "hops": [{"hop": "H moves among the metals", "saddles_on_the_way": 2, "H_moves_Å": [3.04], "film's_change": {"furthest_move": "Zn by 1.81 Å", "move_over_0.5_Å": "3 Zn, 1 In and 5 O", "bonds_broken": "2 In–O and 1 Zn–O", "bonds_made": "2 In–O and 5 Zn–O"}, "saddle": {"its_unstable_mode_moves_most": "H", "hydrogen": [{"nearest_O_Å": 2.13, "its_metals": "Zn at 1.56 Å (3 O), In at 2.26 Å (5 O)", "Bader_charge_e": -0.34}], "atoms_within_3.5_Å_of_the_moving_H_xyz": "H 0.00 0.00 0.00; Zn -1.49 -0.46 0.00; O 1.55 0.72 1.27; In -0.03 2.07 0.92; O -0.72 -2.08 -1.17; O -1.98 1.38 0.68; Zn 0.88 -0.85 2.24; O 2.18 -0.76 -1.41; In 0.42 -1.12 -2.58; O -0.05 2.70 -1.18; O 1.04 -2.64 1.32; O 0.15 0.90 -3.24; Zn 3.21 1.08 0.44; O -3.14 -1.34 0.10; In 2.57 -2.32 -0.11; In 1.66 2.03 -2.30", "imaginary_wavenumber_cm⁻¹": 270}, "end": {"hydrogen_is": "H on metal", "hydrogen": [{"nearest_O_Å": 2.454, "its_metals": "Zn at 1.62 Å (4 O), In at 2.07 Å (5 O)", "Bader_charge_e": -0.41}]}, "end_over_the_start_eV": {"r²SCAN": 1.13, "HSE06": 1.23, "DD-PBE0": 1.23, "HISS": 1.51}, "barrier_eV": {"r²SCAN": 1.44, "HSE06": 1.58, "DD-PBE0": 1.59, "HISS": 1.89, "HSE06, relaxed": 1.59}, "barrier's_range_across_methods": {"eV": 0.44, "percent_of_their_mean": 27}, "zero-point_change_eV": -0.08, "rates": {"100 °C": {"prefactor_THz": 26.0, "log10_of_the_rate_per_second": {"HSE06": -8.0, "DD-PBE0": -8.0, "HISS": -12.1, "HSE06, relaxed": -8.0}, "range_in_decades": 4.1, "H's_rate_over_D's": 1.5}, "250 °C": {"prefactor_THz": 17.0, "log10_of_the_rate_per_second": {"HSE06": -2.0, "DD-PBE0": -2.1, "HISS": -5.0, "HSE06, relaxed": -2.0}, "range_in_decades": 2.9, "H's_rate_over_D's": 1.4}, "400 °C": {"prefactor_THz": 15.0, "log10_of_the_rate_per_second": {"HSE06": 1.3, "DD-PBE0": 1.3, "HISS": -1.0, "HSE06, relaxed": 1.3}, "range_in_decades": 2.3, "H's_rate_over_D's": 1.3}}, "notes": ["At the saddle, in r²SCAN, the highest filled level lies over the conduction edge or within 0.3 eV of it, so in a larger cell the band may take its electrons.", "At the end, in r²SCAN, the highest filled level lies over the conduction edge or within 0.3 eV of it, so in a larger cell the band may take its electrons.", "At the end, relaxing in HSE06 led to another structure, with a move of 0.7 Å, so that has no value."]}, {"hop": "H moves among the metals", "saddles_on_the_way": 2, "H_moves_Å": [2.25], "film's_change": {"furthest_move": "Zn by 1.78 Å", "move_over_0.5_Å": "5 Zn, 1 In and 5 O", "bonds_broken": "2 In–O and 2 Zn–O", "bonds_made": "4 In–O and 5 Zn–O"}, "saddle": {"its_unstable_mode_moves_most": "H", "hydrogen": [{"nearest_O_Å": 2.586, "its_metals": "Zn at 1.68 Å (3 O), In at 2.43 Å (5 O)", "Bader_charge_e": -0.47}], "atoms_within_3.5_Å_of_the_moving_H_xyz": "H 0.00 0.00 0.00; Zn -1.03 0.12 1.33; Zn 1.14 -0.43 -2.01; In -1.01 1.91 -1.12; O 0.89 1.47 -1.93; O -0.48 -1.46 -2.11; O -2.48 1.14 0.24; O -1.24 -1.77 1.91; O 0.12 0.79 2.80; O -0.33 2.89 0.73; In -1.44 -2.60 -0.59; O 2.42 -1.62 1.71; O 0.45 -3.36 -0.05; Zn 1.41 -0.55 3.11", "imaginary_wavenumber_cm⁻¹": 52}, "end": {"hydrogen_is": "H on metal", "hydrogen": [{"nearest_O_Å": 2.524, "its_metals": "Zn at 1.70 Å (4 O), In at 2.13 Å (5 O)", "Bader_charge_e": -0.45}]}, "end_over_the_start_eV": {"r²SCAN": 1.28, "HSE06": 1.51, "DD-PBE0": 1.51, "HISS": 1.91, "HSE06, relaxed": 1.52}, "barrier_eV": {"r²SCAN": 1.45, "HSE06": 1.69, "DD-PBE0": 1.68, "HISS": 2.08, "HSE06, relaxed": 1.69}, "barrier's_range_across_methods": {"eV": 0.63, "percent_of_their_mean": 37}, "zero-point_change_eV": -0.16, "rates": {"100 °C": {"prefactor_THz": 6300.0, "log10_of_the_rate_per_second": {"r²SCAN": -3.8, "HSE06": -7.0, "DD-PBE0": -6.9, "HISS": -12.3, "HSE06, relaxed": -7.0}, "range_in_decades": 8.5, "H's_rate_over_D's": 1.4}, "250 °C": {"prefactor_THz": 2800.0, "log10_of_the_rate_per_second": {"r²SCAN": 1.5, "HSE06": -0.8, "DD-PBE0": -0.7, "HISS": -4.6, "HSE06, relaxed": -0.8}, "range_in_decades": 6.1, "H's_rate_over_D's": 1.2}, "400 °C": {"prefactor_THz": 2000.0, "log10_of_the_rate_per_second": {"r²SCAN": 4.4, "HSE06": 2.7, "DD-PBE0": 2.7, "HISS": -0.3, "HSE06, relaxed": 2.7}, "range_in_decades": 4.7, "H's_rate_over_D's": 1.2}}, "notes": ["At the end, in r²SCAN, the highest filled level lies over the conduction edge or within 0.3 eV of it, so in a larger cell the band may take its electrons.", "Its prefactor is unusually large, as the modes are much softer at the saddle. The harmonic rate may be too high, or another of its saddles may limit it."]}]}], "note_on_the_runs": "A run of rough relaxations has up to four, with the time of all and the steps of the longest.", "run_times": ["rough r²SCAN relaxations of a search, in our DFT code, 8 runs (169 atoms): 84 to 682 s each on 4 vCPUs (AMD EPYC).", "rough r²SCAN bands, with their saddles and descents, in our DFT code, 65 runs (169 atoms): 126 to 1,618 s each on 8 vCPUs (AMD EPYC, Intel Xeon).", "rough r²SCAN relaxations of a search, in our DFT code, 8 runs (169 atoms): 116 to 446 s each on 8 vCPUs (AMD EPYC, Intel Xeon).", "r²SCAN saddle search and single point, in our DFT code, 6 runs (169 atoms): 283 to 510 s each on 8 vCPUs (AMD EPYC, Intel Xeon).", "single points in HSE06, DD-PBE0, HISS, with the search for lower states, in our DFT code, 9 runs (169 atoms): 37 to 107 s each on one H200.", "HSE06 saddle search and single point, in our DFT code, 5 runs (169 atoms): 27 to 40 s each on one H200.", "r²SCAN relaxation and single point, in our DFT code, 5 runs (169 atoms): 219 to 284 s each on 8 vCPUs (AMD EPYC).", "HSE06 relaxation and single point, in our DFT code, 4 runs (169 atoms): 24 to 31 s each on one H200.", "the whole cell's rough r²SCAN force constants, by finite differences, in our DFT code, 4 runs (169 atoms): 180 to 229 s each on one H200.", "the whole cell's rough r²SCAN force constants, by finite differences, in our DFT code, 4 runs (169 atoms): 187 to 213 s each on one H100.", "single points in HSE06, DD-PBE0, HISS, with the search for lower states, in our DFT code (169 atoms): 50 s on one H100.", "HSE06 relaxation and single point, in our DFT code (169 atoms): 22 s on one H100.", "single points in r²SCAN, HSE06, DD-PBE0, HISS, with the search for lower states, in our DFT code, 2 runs (169 atoms): 40 to 57 s each on one H100."]}